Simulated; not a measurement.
{"formula": "K2AgU2Se6", "space_group": "C2/m", "property": "orbital make-up of the electronic states", "method": {"name": "r²SCAN+rVV10, with Löwdin's projections of the states", "program": "our DFT code", "known_error": "In our tests on 61 crystals, our DFT code and VASP agreed within 0.05 eV on a centre and 1 point on a share nine times in ten, but another choice of orbitals often changes a share by 10 to 60% of itself, and typically moves a centre by 0.1 eV, or by 0.3 for an early metal's d and 0.7 for a metal's p."}, "notes": ["Our DFT code projects the states on free atoms' orbitals, made orthogonal by Löwdin's method, and our own script averages over energy, so counts and shares are approximate.", "A shell's centre is the mean energy of the middle 80% of its filled states, over all its element's atoms, and its marks are the means around their 10% and 90% points. Its count includes its share of the bonds, so a formally empty shell has one too.", "Energies are from the valence-band top, and states are counted down to −12 eV, or −17 for K 3p, U 6d and Se 4p. A shell may have gaps between its marks, so its centre is a mean and needn't be a level. Weight in a distant band can pull a mark far out, and the centre too.", "In reality the 5f states of U are much changed by spin–orbit coupling and by correlation, which are left out, so their figures are only a rough guide.", "The shares of the highest filled and the lowest empty state are means over any states that are degenerate with them. Those within 0.3 eV can differ, since a flatter band nearby can outweigh that state.", "The rest of the states lies in shells that aren't named, such as most elements' outer s, or in no orbital, as between the atoms. Most metals' empty p shells aren't projected on, so their neighbours' counts and shares take in part of that weight.", "The d shell of U is wide enough to take in part of the neighbours' states, so its weight in the filled states can be too high.", "These states are calculated without spin–orbit coupling, which would split Se 4p, and could mix or swap the make-up of the band edges.", "The remaining notes are on the crystal's structure and ground state.", "A partly filled 5f shell has several states in r²SCAN, and a calculation can end in one that is up to 0.1 eV per atom above the lowest, with another gap and another ranking of the magnetic orders.", "The ground state's moments on uranium are the spins alone, without the orbital moments that spin–orbit coupling brings. The real moments on uranium, and their order, may be quite different, or they may vanish.", "r²SCAN puts the filled 5f levels of uranium too high and the empty ones too low, so the real gap may be much wider than r²SCAN's.", "The ground state's two gaps alone don't show whether spin–orbit coupling has inverted the bands.", "With spin–orbit coupling a gap in r²SCAN+rVV10 is usually too narrow, unless the bands are inverted, so it needn't be nearer the real one than the gap without.", "r²SCAN+rVV10 can choose the wrong magnetic order, or give one to a crystal that really has none."], "caution": "The crystal's structure or ground state is in some doubt; see the notes after the results.", "values": {"filled_shells": {"K 3p": {"electrons_per_atom": 6.0, "centre_eV": -14.08, "lower_mark_eV": -14.2, "upper_mark_eV": -13.8}, "Ag 4d": {"electrons_per_atom": 9.9, "centre_eV": -3.47, "lower_mark_eV": -4.0, "upper_mark_eV": -1.9}, "U 6d": {"electrons_per_atom": 2.5, "centre_eV": null, "lower_mark_eV": null, "upper_mark_eV": -2.0}, "U 5f": {"electrons_per_atom": 2.8, "centre_eV": -1.16, "lower_mark_eV": -2.3, "upper_mark_eV": -0.3}, "Se 4p": {"electrons_per_atom": 4.5, "centre_eV": -2.52, "lower_mark_eV": -3.9, "upper_mark_eV": -1.2}}, "shares_within_0.3_eV_of_the_valence_band_top_percent": {"U 5f": 82, "Se 4p": 8, "U 6d": 6, "Ag 4d": 1, "the rest": 3}, "shares_within_0.3_eV_of_the_conduction_band_bottom_percent": {"U 5f": 82, "Se 4p": 10, "U 6d": 5, "the rest": 3}, "shares_of_the_highest_filled_state_percent": {"U 5f": 79, "Se 4p": 10, "U 6d": 8, "the rest": 3}, "shares_of_the_lowest_empty_state_percent": {"U 5f": 78, "Se 4p": 16, "U 6d": 4, "the rest": 2}, "other_spins_edge_below_the_valence_band_top_eV": 0.7, "other_spins_edge_above_the_conduction_band_bottom_eV": 1.06, "top_and_bottom_have_opposite_spins": false}, "structure": {"cell": {"a": 7.062, "b": 12.396, "c": 7.958, "beta": 105.92}, "sites": [["K", "4g", 0, 0.1569, 0], ["Ag", "2c", 0, 0, 0.5], ["U", "4h", 0, 0.335, 0.5], ["Se", "4i", 0.286, 0, 0.2961], ["Se", "8j", 0.24, 0.1759, 0.7054]], "relaxed_in": "r²SCAN+rVV10", "starting_structure": "a calculated one from the Alexandria database"}, "ground_state": {"method": "r²SCAN+rVV10", "program": "our DFT code", "energy_above_hull_meV_per_atom": 50, "magnetic_order": "ferromagnetic", "kind_of_order_is_decided_in_this_method": false}, "notes_on_the_results": {"notes": ["Part of U 6d lies far down, among the s bands, which pull its lower mark down to −12.6 eV, and can pull its centre too, which comes out at −4.36 eV, so neither is given as a value.", "The highest energy at which K 3p holds most of the states is −13.94 eV, and the next band begins 0.60 eV above that.", "The remaining notes are on the crystal's structure and ground state.", "The magnetic order is undecided, since an order that lay near or below parallel spins in rougher runs has no final run on this structure."]}, "run_times": {"this_property": ["Our DFT code, r²SCAN+rVV10 single point with density of states (22 atoms, 48 k-points, 320-point k-mesh for the density of states, spin-polarised): 12 min on 16 vCPUs (Intel Xeon)."]}}